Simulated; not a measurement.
{"formula": "LuAl3(BO3)4", "space_group": "R32", "property": "refractive index and optical absorption", "method": {"name": "r²SCAN by independent particles, moved to HSE06's gap, without excitons, local fields, phonons or spin–orbit coupling", "program": "dft", "known_error": "In our tests on 54 crystals with direct gaps over 1.2 eV, it missed the refractive index measured below the gap by 3% on average, while Abbe numbers were about a quarter too high, and absorption near the edge was often only half the measured."}, "notes": ["r²SCAN puts lutetium's filled 4f level too high, so it may form the valence top here or mix into it, where a real crystal's doesn't.", "The onsets share the error of HSE06's gap. In our tests on 19 crystals other than halides to which it gave over 6 eV, HSE06 missed the measured gap, mostly an edge of absorption, by 0.65 eV on average, and was usually too narrow.", "Coordinates of k are in the reciprocal axes of the conventional cell.", "The remaining notes are on the crystal's structure and ground state.", "The gap in r²SCAN is typically 20 to 30% too narrow, by our tests."], "structure": {"cell": {"a": 9.263, "c": 7.187}, "sites": [["Lu", "3a", 0, 0, 0], ["Al", "9d", 0.4445, 0, 0], ["B", "3b", 0, 0, 0.5], ["B", "9e", 0.556, 0, 0.5], ["O", "9e", 0.1488, 0, 0.5], ["O", "9e", 0.4079, 0, 0.5], ["O", "18f", 0.0326, 0.8173, 0.186]], "relaxed_in": "r²SCAN", "starting_structure": "a guess, made by putting other elements into another crystal's structure, and relaxing or resizing it with learned potentials"}, "values": {"refractive_index_at_long_wavelengths": 1.72, "electronic_permittivity": 2.96, "refractive_index_at_589_nm": 1.73, "refractive_index_at_589_nm_by_polarisation": {"across c": 1.75, "along c": 1.69}, "birefringence_at_long_wavelengths": 0.059, "birefringence_at_589_nm": 0.061, "abbe_number": 81, "onset_of_direct_absorption_at_1_per_μm_eV": 7.8, "onset_above_band_gap_eV": 0.09, "onset_of_direct_absorption_at_10_per_μm_eV": 8.41, "direct_absorption_at_589_nm_per_μm": 0, "efficiency_of_an_ideal_solar_cell_0.5_μm_thick_by_direct_absorption_percent": 0.0}, "ground_state": {"method": "r²SCAN", "program": "dft", "energy_above_hull_meV_per_atom": 0, "magnetic_order": "none"}, "notes_on_the_results": {"notes": ["Every transition is moved up by 1.26 eV, which makes the least direct gap 7.78 eV, as in HSE06. The band gap in HSE06 is 7.71 eV, and without phonons nothing is absorbed between the two.", "The transition across r²SCAN's least direct gap, at a point near k = (0.19, 0.05, 0.57), is weak: its Kane energy 2|p|²/m is 0.04 eV, as a mean over polarisations (0.06 across c and 0.01 along c). The first transition at that point whose mean Kane energy is 1 eV or more lies 2.30 eV higher.", "Some polarisation reaches 1 per μm at 7.79 eV, and at 8.04 eV all of them do, a spread of 0.25 eV. By axis, it is first reached at 7.79 eV across c and 8.04 eV along c.", "Up to 15 eV, the mean ε₂, smoothed by 0.1 eV, has a peak of 4.2 at 10.8 eV."]}, "run_times": {"this_property": ["HSE06 single point with band energies (20 atoms, 28 k-points, bands at 4 k-points): 28 s on 16 vCPUs (Intel Xeon).", "r²SCAN single point with independent-particle optics (20 atoms, 100 k-points, 116 bands, k·p interpolation between the k-points): 63 s on 4 vCPUs (Intel Xeon).", "r²SCAN single point with independent-particle optics (20 atoms, 100 k-points, 1 k-point for the optics, 42 empty bands): 29 s on 4 vCPUs (Intel Xeon).", "Together these used 14 vCPU-minutes."]}}